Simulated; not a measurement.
{"property": "hyperfine couplings of a paramagnetic defect, as ESR and ENDOR would see them", "host": "β-Si₃N₄", "formula": "Si3N4", "defect": "B on a site of Si next to Ge on a site of Si", "symbol": "B_Si–Ge_Si", "charge": 0, "spin_S": "1/2", "method": "Every coupling is calculated by DFT, and not measured, in the plane-wave PAW program VASP 6.6.1 (a patched build), with the tensors as in Szász, Hornos, Marsman and Gali (Phys. Rev. B 88, 075202). Each is under its method's name: the screened hybrid HSE06; DD-PBE0, an unscreened hybrid with a share of 1/ε∞ = 0.248 of exact exchange (with ε∞ from r²SCAN in our DFT code); the meta-GGA r²SCAN; or the GGA PBEsol. With less exact exchange a trapped carrier tends to spread further. The cell has 168 sites, on r²SCAN's lattice from our DFT code, with the Γ point alone, a cutoff of 400 eV and the PAW files B, Ge_d_GW, N and Si_GW. The starting structure and the spin came from an earlier search over sites, shapes and spins, in r²SCAN and HSE06 in our DFT code. HSE06 relaxed it at that spin, aiming at forces under 0.05 eV/Å. Each method was then made self-consistent at that one structure and spin, from HSE06's orbitals. The contact term includes VASP's perturbative term for the core's polarisation at B and N, which VASP finds with a GGA's potential in every method. It leaves out the frozen core's polarisation at Ge and Si. The calculation is scalar-relativistic, with no spin–orbit coupling, and so has no g shift and no orbital term. It has no vibrations either. Nuclear spins, moments and abundances are from EasySpin's table, after Stone (IAEA INDC(NDS)-0658 and 0650).", "lab_check": "For nuclei other than transition-metal guests' own, the method passed its check against 73 measured couplings of 45 centres: HSE06's median error in a coupling's size was 7%, with 65 within 30%. DD-PBE0's was 7%, r²SCAN's 10% and PBEsol's 19%. HSE06's median error in 16 measured quadrupole couplings' sizes was 8%, and 58 of 71 centres had the point group of their source's model. Signs weren't checked, and many of the measured values were read from abstracts or from others' tables. Another 8 measured centres have no finished calculation.", "known_error": "In tests in HSE06 on a few centres, the largest coupling of the atom with the most spin changed by up to 7% in a cell twice as large (5 centres, in SiC, AlN, Si₃N₄ and HfO₂), by up to 3% with a higher cutoff and finer grids (9 centres), and by under 1% when relaxed further (10). In the first two of those tests, weaker couplings changed by up to 11% and 6%. All of those were at the Γ point. For five more centres in smaller cells of InGaZnO₄, In₂O₃ and ZnO, three of them at a mean-value point, the higher cutoff and finer grids changed none by over 4%. In narrower gaps the spin reaches further, and the errors are larger: for Se⁺ in Si, in PBEsol, 512 sites on a mesh changed the nearest Si's coupling by about 20%, and a weaker one by over a factor of two. Each PAW file was tested on a few small radicals or free ions, against all-electron X2C in PySCF in the same functional, with the coupling's operator by our own code. Each isotope below has VASP's error in a for the worst test with s-like spin, and for the worst with pure p or d spin, whose a comes from polarisation alone, where there was such a test. Those errors are percentages of the all-electron HSE06 value, and a positive one lies on the side away from zero. With p or d spin, much of r²SCAN's and PBEsol's difference from HSE06 in a is this error in the core's treatment, so b and the atoms' spins compare the functionals more fairly. The field gradients weren't tested in that way. Quadrupole couplings of B, Zn, Ga, Ge and In may be somewhat off. Searching 61 defects again, with three times the random moves, found a lower state at 7 of their 183 stable charges (4%).", "definitions": "Couplings are for H = S·A·I, with the state's whole spin S, and include the sign of the isotope's magnetic moment. The isotropic part a is the contact term. The axial part b is half of the dipolar principal value of largest size, so an axial tensor has a + 2b along its axis and a − b across it. At g = 2, 28.0 MHz splits a line by 1 mT. Vzz is the electric field gradient's principal value of largest size, and η is |Vxx − Vyy|/|Vzz|. In the methods other than HSE06, b and Vzz are from the principal values whose axes lie nearest to HSE06's. An atom's spin is the net spin, in electrons, of all the space that is nearer to it than to any other atom, so a vacancy's is shared among its neighbours. The parts by angular momentum are those within its PAW sphere, which misses much of a diffuse orbital and can take in some of a neighbour's. Places are in Å from the defect's middle. They and the axes are in the Cartesian frame of the primitive cell below. A small v is a vacancy.", "structure_in_HSE06": {"in_words": "One B lies on a 4-fold site of Si, with 4 N at 1.58 to 1.69 Å. One Ge lies on a 4-fold site of Si, with 4 N at 1.81 to 1.89 Å. Those two atoms are 3.06 Å apart.", "atoms_as_element_x_y_z_spin": ["B 1.52 -0.17 0.00 -0.01", "Ge -1.52 0.17 0.00 -0.01", "N 2.22 -0.63 -1.34 0.03", "N 2.22 -0.64 1.34 0.03", "N 1.22 1.39 0.00 0.00", "N 0.01 -0.93 0.00 0.75", "N -1.60 1.13 -1.53 0.01", "N -1.60 1.13 1.53 0.01", "N -2.98 -0.94 0.00 0.00"]}, "spin_on_all_atoms_by_element": {"HSE06": {"B": -0.01, "Ge": -0.01, "N": 1.02, "Si": 0.0}, "DD-PBE0": {"B": -0.01, "Ge": -0.01, "N": 1.02, "Si": 0.0}, "r²SCAN": {"B": -0.01, "Ge": -0.01, "N": 1.02, "Si": 0.0}, "PBEsol": {"B": -0.01, "Ge": 0.0, "N": 1.0, "Si": 0.01}}, "isotopes": {"¹¹B": {"I": "3/2", "γ/2π_MHz/T": 13.663, "Q_barn": 0.04059, "natural_abundance_percent": 80.1, "tests_on_radicals": {"with s-like spin": {"all_electron_a_in_HSE06_MHz": 375, "VASP's_error_percent": {"HSE06": 1, "r²SCAN": 2, "PBEsol": 4}}, "with pure p spin": {"all_electron_a_in_HSE06_MHz": -22.0, "VASP's_error_percent": {"HSE06": 99, "r²SCAN": -81, "PBEsol": 5}}, "VASP's_error_in_b_in_HSE06_percent": 2}}, "⁷³Ge": {"I": "9/2", "γ/2π_MHz/T": -1.49, "Q_barn": -0.19, "natural_abundance_percent": 7.73, "tests_on_radicals": {"with s-like spin": {"all_electron_a_in_HSE06_MHz": -209, "VASP's_error_percent": {"HSE06": -3, "r²SCAN": -4, "PBEsol": 0}}, "with pure p spin": {"all_electron_a_in_HSE06_MHz": -60.2, "VASP's_error_percent": {"HSE06": -12, "r²SCAN": -18, "PBEsol": 1}}, "VASP's_error_in_b_in_HSE06_percent": -1}}, "¹⁴N": {"I": "1", "γ/2π_MHz/T": 3.078, "Q_barn": 0.02044, "natural_abundance_percent": 99.632, "tests_on_radicals": {"with s-like spin": {"all_electron_a_in_HSE06_MHz": 127, "VASP's_error_percent": {"HSE06": 2, "r²SCAN": 13, "PBEsol": 5}}, "with pure p spin": {"all_electron_a_in_HSE06_MHz": 26.2, "VASP's_error_percent": {"HSE06": 6, "r²SCAN": 67, "PBEsol": 22}}, "VASP's_error_in_b_in_HSE06_percent": 3}}, "²⁹Si": {"I": "1/2", "γ/2π_MHz/T": -8.465, "natural_abundance_percent": 4.6832, "tests_on_radicals": {"with s-like spin": {"all_electron_a_in_HSE06_MHz": -416, "VASP's_error_percent": {"HSE06": 1, "r²SCAN": -5, "PBEsol": 2}}, "with pure p spin": {"all_electron_a_in_HSE06_MHz": -145, "VASP's_error_percent": {"HSE06": 3, "r²SCAN": -15, "PBEsol": 8}}, "VASP's_error_in_b_in_HSE06_percent": -1}}}, "about_the_shells": "No symmetry was imposed on the runs. The approximate point group has those of the crystal's operations that keep the nearby atoms within 0.07 Å (0.2 Å in a flexible network, if its bonds match), and the main spins and their couplings within 15%, in HSE06 or on a mesh if one was run. Spins and tensors are averaged over it, since the supercell and its k-point often have less symmetry than the defect. Where they split like nuclei by more than that, the group found is too low. A shell is the nuclei of one element that lie about as far from the defect's middle and whose principal values match within about 5% of the largest, by symmetry or by chance. Its values are their mean, and its place, neighbours and axis are those of one of them. Only the defect's own atoms, those with the most spin and the most strongly coupled are given, and none that lies nearly as close to the defect's image in the next cell. The values are for one frozen structure, whose spin can be gathered on fewer atoms than ESR finds. A real centre that hops or tunnels between like distortions shows their average, and one on another of the host's sites may differ.", "approximate_point_group": "Cs", "shells": [{"nucleus": "¹¹B", "count": 1, "role": "the defect's own", "place_Å": "1.52 -0.17 0.00", "from_the_nearest_atom_with_the_most_spin_Å": 1.69, "neighbours": "4 N at 1.58 to 1.69 Å", "spin_on_each_atom": {"HSE06": -0.012, "DD-PBE0": -0.012, "r²SCAN": -0.013, "PBEsol": -0.007}, "spin_in_its_sphere_in_HSE06": {"s": -0.003, "p": -0.012}, "isotropic_a_MHz": {"HSE06": -14.8, "DD-PBE0": -14.8, "r²SCAN": -16.2, "PBEsol": -10.0}, "core's_part_of_a_in_HSE06_MHz": 1.68, "axial_b_MHz": {"HSE06": 1.8, "DD-PBE0": 1.82, "r²SCAN": 1.5, "PBEsol": 1.2}, "principal_values_in_HSE06_MHz": [-17.1, -16.0, -11.2], "axis_of_b_in_HSE06": "0.91 0.42 0.00", "quadrupole_coupling_eQVzz/h_MHz": {"HSE06": 1.04, "DD-PBE0": 1.05, "r²SCAN": 0.97, "PBEsol": 0.75}, "η_in_HSE06": 0.17}, {"nucleus": "⁷³Ge", "count": 1, "role": "the defect's own", "place_Å": "-1.52 0.17 0.00", "from_the_nearest_atom_with_the_most_spin_Å": 1.89, "neighbours": "4 N at 1.81 to 1.89 Å", "spin_on_each_atom": {"HSE06": -0.005, "DD-PBE0": -0.005, "r²SCAN": -0.006, "PBEsol": -0.002}, "spin_in_its_sphere_in_HSE06": {"s": -0.005, "p": -0.011, "d": 0.005}, "isotropic_a_MHz": {"HSE06": 14.8, "DD-PBE0": 14.7, "r²SCAN": 13.4, "PBEsol": 10.9}, "axial_b_MHz": {"HSE06": 0.61, "DD-PBE0": 0.61, "r²SCAN": 0.59, "PBEsol": 0.39}, "principal_values_in_HSE06_MHz": [16.0, 14.3, 14.1], "axis_of_b_in_HSE06": "0.86 -0.50 0.00", "quadrupole_coupling_eQVzz/h_MHz": {"HSE06": 17.0, "DD-PBE0": 17.1, "r²SCAN": 14.7, "PBEsol": 11.9}, "η_in_HSE06": 0.29}, {"nucleus": "¹⁴N", "count": 1, "role": "the one with the most spin in HSE06", "place_Å": "0.01 -0.93 0.00", "neighbours": "1 B at 1.69 Å, 1 Si at 1.81 Å and 1 Ge at 1.89 Å", "spin_on_each_atom": {"HSE06": 0.748, "DD-PBE0": 0.751, "r²SCAN": 0.685, "PBEsol": 0.524}, "spin_in_its_sphere_in_HSE06": {"s": 0.021, "p": 0.507}, "isotropic_a_MHz": {"HSE06": 32.7, "DD-PBE0": 32.3, "r²SCAN": 50.6, "PBEsol": 17.3}, "core's_part_of_a_in_HSE06_MHz": -37.7, "axial_b_MHz": {"HSE06": 37.1, "DD-PBE0": 37.3, "r²SCAN": 34.7, "PBEsol": 25.9}, "principal_values_in_HSE06_MHz": [107, -4.75, -4.01], "axis_of_b_in_HSE06": "0.00 0.00 1.00", "quadrupole_coupling_eQVzz/h_MHz": {"HSE06": 2.95, "DD-PBE0": 2.98, "r²SCAN": 2.37, "PBEsol": 0.97}, "η_in_HSE06": 0.29}, {"nucleus": "²⁹Si", "count": 1, "place_Å": "-0.34 -2.70 0.01", "from_the_nearest_atom_with_the_most_spin_Å": 1.81, "neighbours": "4 N at 1.70 to 1.81 Å", "spin_on_each_atom": {"HSE06": 0.002, "DD-PBE0": 0.002, "r²SCAN": -0.001, "PBEsol": 0.003}, "spin_in_its_sphere_in_HSE06": {"s": -0.003, "p": -0.007, "d": 0.005}, "isotropic_a_MHz": {"HSE06": 25.5, "DD-PBE0": 25.5, "r²SCAN": 24.2, "PBEsol": 17.2}, "axial_b_MHz": {"HSE06": 0.31, "DD-PBE0": 0.31, "r²SCAN": 0.34, "PBEsol": 0.29}, "principal_values_in_HSE06_MHz": [26.2, 25.4, 25.1], "axis_of_b_in_HSE06": "-0.45 0.89 0.00"}, {"nucleus": "¹⁴N", "count": 2, "place_Å": "-0.19 -0.91 -2.80", "from_the_nearest_atom_with_the_most_spin_Å": 2.81, "neighbours": "3 Si at 1.74 to 1.75 Å", "spin_on_each_atom": {"HSE06": 0.08, "DD-PBE0": 0.079, "r²SCAN": 0.088, "PBEsol": 0.089}, "spin_in_its_sphere_in_HSE06": {"s": 0.003, "p": 0.059}, "isotropic_a_MHz": {"HSE06": 5.75, "DD-PBE0": 5.63, "r²SCAN": 7.3, "PBEsol": 3.69}, "core's_part_of_a_in_HSE06_MHz": -4.5, "axial_b_MHz": {"HSE06": 4.67, "DD-PBE0": 4.63, "r²SCAN": 5.07, "PBEsol": 4.7}, "principal_values_in_HSE06_MHz": [15.1, 1.08, 1.07], "axis_of_b_in_HSE06": "-0.03 0.00 1.00", "quadrupole_coupling_eQVzz/h_MHz": {"HSE06": -1.52, "DD-PBE0": -1.53, "r²SCAN": -1.46, "PBEsol": -1.39}, "η_in_HSE06": 0.08}, {"nucleus": "¹⁴N", "count": 2, "place_Å": "2.22 -0.64 1.34", "from_the_nearest_atom_with_the_most_spin_Å": 2.59, "neighbours": "1 B at 1.58 Å and 2 Si at 1.73 Å", "spin_on_each_atom": {"HSE06": 0.027, "DD-PBE0": 0.027, "r²SCAN": 0.033, "PBEsol": 0.041}, "spin_in_its_sphere_in_HSE06": {"s": 0.002, "p": 0.02}, "isotropic_a_MHz": {"HSE06": 3.23, "DD-PBE0": 3.25, "r²SCAN": 3.51, "PBEsol": 2.18}, "core's_part_of_a_in_HSE06_MHz": -1.49, "axial_b_MHz": {"HSE06": 1.71, "DD-PBE0": 1.7, "r²SCAN": 1.98, "PBEsol": 2.22}, "principal_values_in_HSE06_MHz": [6.65, 1.55, 1.5], "axis_of_b_in_HSE06": "0.69 0.43 0.59", "quadrupole_coupling_eQVzz/h_MHz": {"HSE06": -2.56, "DD-PBE0": -2.57, "r²SCAN": -2.44, "PBEsol": -2.24}, "η_in_HSE06": 0.4}, {"nucleus": "²⁹Si", "count": 2, "place_Å": "1.42 -0.23 -2.82", "from_the_nearest_atom_with_the_most_spin_Å": 3.22, "neighbours": "4 N at 1.73 to 1.76 Å", "spin_on_each_atom": {"HSE06": 0.0, "DD-PBE0": 0.0, "r²SCAN": 0.0, "PBEsol": 0.002}, "spin_in_its_sphere_in_HSE06": {"p": -0.001, "d": 0.001}, "isotropic_a_MHz": {"HSE06": 4.48, "DD-PBE0": 4.42, "r²SCAN": 5.22, "PBEsol": 4.75}, "axial_b_MHz": {"HSE06": -0.56, "DD-PBE0": -0.57, "r²SCAN": -0.55, "PBEsol": -0.43}, "principal_values_in_HSE06_MHz": [5.12, 4.98, 3.36], "axis_of_b_in_HSE06": "-0.58 -0.31 0.75"}, {"nucleus": "²⁹Si", "count": 2, "place_Å": "-1.58 0.13 -2.93", "from_the_nearest_atom_with_the_most_spin_Å": 3.5, "neighbours": "4 N at 1.72 to 1.74 Å", "spin_on_each_atom": {"HSE06": 0.0, "DD-PBE0": 0.0, "r²SCAN": 0.0, "PBEsol": 0.001}, "spin_in_its_sphere_in_HSE06": {"p": -0.001, "d": 0.001}, "isotropic_a_MHz": {"HSE06": 3.84, "DD-PBE0": 3.78, "r²SCAN": 4.32, "PBEsol": 3.52}, "axial_b_MHz": {"HSE06": -0.41, "DD-PBE0": -0.41, "r²SCAN": -0.4, "PBEsol": -0.33}, "principal_values_in_HSE06_MHz": [4.3, 4.19, 3.03], "axis_of_b_in_HSE06": "0.49 -0.34 0.80"}], "agreement_between_methods": {"about": "Each is against HSE06. The overlap is 1 − Σ|s − s′|/Σ(|s| + |s′|) over all atoms, and is 1 where their spins are the same. The counts and the mean are over the shells above that have a principal value of 5 MHz or more in HSE06, and the mean is of the changes' sizes, in the principal value whose axis lies nearest to that of HSE06's largest. DD-PBE0 has nearly HSE06's share of exact exchange in this host, so their agreement is little test.", "DD-PBE0": {"overlap_of_the_atoms'_spins": 1.0, "shells_with_the_same_sign_of_a": "7 of 7", "same_strongest_shell": true, "mean_change_in_the_largest_principal_value_percent": 0}, "r²SCAN": {"overlap_of_the_atoms'_spins": 0.93, "shells_with_the_same_sign_of_a": "7 of 7", "same_strongest_shell": true, "mean_change_in_the_largest_principal_value_percent": 11}, "PBEsol": {"overlap_of_the_atoms'_spins": 0.78, "shells_with_the_same_sign_of_a": "7 of 7", "same_strongest_shell": true, "mean_change_in_the_largest_principal_value_percent": 20}}, "host_crystal": {"space_group": "P6_3/m", "primitive_cell_Å": ["0.0000 0.0000 -2.9061", "3.8027 -6.5865 0.0000", "-7.6055 0.0000 0.0000"], "supercell_matrix": [[0, 2, 1], [0, 1, -1], [-4, -1, 0]], "nearest_image_Å": 13.2}, "run_times": ["a rough start in PBEsol or PBEsol+U, an HSE06 relaxation, and the couplings in HSE06 and then in the three other methods, in VASP (168 atoms): 3,428 s on 16 vCPUs (AMD EPYC)."]}